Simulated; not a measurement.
{"formula": "Hg3AsS4Br", "space_group": "P6_3mc", "property": "piezoelectric response", "method": {"name": "r²SCAN, from the Berry phases and stresses of strained cells, the Born charges and the vibrations at Γ, at 0 K", "program": "dft", "known_error": "In our tests of r²SCAN on three crystals like wurtzite, d₃₃ was 2 to 20% from the measured one, and a soft crystal's coefficients, or those whose electrons' and atoms' parts largely cancel, can be much further off."}, "notes": ["The coefficients are the independent ones of one domain, in Voigt's notation, with x along a and y in the plane of a and b. e is for a held strain, and d for a free crystal. Both change sign in the inverted crystal.", "The values leave out spin–orbit coupling.", "The remaining notes are on the crystal's structure and ground state.", "The gap in r²SCAN is typically 20 to 30% too narrow, by our tests."], "structure": {"cell": {"a": 7.505, "c": 9.626}, "sites": [["Hg", "6c", 0.496, 0.504, 0], ["As", "2a", 0, 0, 0.0128], ["S", "2b", "1/3", "2/3", 0.1328], ["S", "6c", 0.1492, 0.8508, 0.3874], ["Br", "2b", "1/3", "2/3", 0.7174]], "relaxed_in": "r²SCAN", "starting_structure": "a measured one from the Crystallography Open Database"}, "values": {"largest_longitudinal_e_C_per_m2": 0.24, "largest_longitudinal_d_pC_per_N": 12.8, "largest_shear_d_pC_per_N": 11.4, "size_of_hydrostatic_d_pC_per_N": 9.9, "largest_longitudinal_g_mV_m_per_N": 150, "largest_thickness_coupling_k2_percent": 3.0, "largest_shear_thickness_coupling_k2_percent": 1.6, "largest_clamped_film_e31f_C_per_m2": 0.12, "largest_harvesting_figure_GPa": 0.15, "e_C_per_m2": {"e15": -0.02, "e31": 0.05, "e33": 0.24}, "d_pC_per_N": {"d15": -2.3, "d31": -1.4, "d33": 12.8}, "elastic_constants_GPa": {"C11": 72.1, "C12": 29.5, "C13": 15.1, "C33": 21.9, "C44": 9.4}}, "ground_state": {"method": "r²SCAN", "program": "dft", "energy_above_hull_meV_per_atom": 8, "magnetic_order": "none"}, "notes_on_the_results": {"notes": ["The longitudinal e is largest in size along c, at +0.24 C/m². Of that, −0.03 comes from the electrons with the atoms held, and +0.27 from the atoms' shifts, to which the vibration at 67 cm⁻¹ (55% Hg, 19% As, 13% S and 13% Br, by kinetic energy) gives +0.20.", "A plate's most nearly longitudinal thickness vibration has a coupling k² of up to 3.0%, with the plate's normal along c. Along it, the static permittivity with the cell held is 9.3, and the stiffness against stretching is 22 GPa. A shear thickness vibration's k² is up to 1.6%, with the normal along any direction 25° from c. Its motion is along (x, y, z) = (−0.69, 0.00, 0.72) if the normal lies between x and z, with an e of 0.13 C/m² in size and a stiffness at zero field of 10.7 GPa. The static permittivity along that normal is 11.0.", "In a film that its substrate holds in the plane, the transverse coefficient e₃₁,f, which is the charge on its faces for a stretch in the plane, is up to 0.12 C/m² in size, with the film's normal along any direction 51° from c. With that normal, e₃₁,f is +0.12 C/m² for a stretch along (x, y, z) = (−0.63, 0.00, 0.77) if the normal lies between x and z, against 0.00 for one across that. Of the +0.12, −0.28 comes from the electrons with the atoms held, and +0.40 from the atoms' shifts, to which the vibration at 198 cm⁻¹ (91% S, by kinetic energy) gives +0.26. The harvesting figure e₃₁,f²/ε is up to 0.15 GPa, with the normal along c, where e₃₁,f is 0.11 C/m² in size and the film's relative permittivity is 9.6.", "In size, the largest longitudinal d is 12.8 pC/N, along c. The largest voltage coefficient g of a plate with electrodes on its faces, which is d over the free crystal's permittivity, both along its normal, is 150 mV m/N, along c. The largest shear coefficient of any cut is 11.4 pC/N in size, with the field along any direction 34° from c, and the shear in a plane that contains the field. The hydrostatic coefficient, which is the polarisation that an equal pressure on all sides gives, is 9.9 pC/N in size. For a field along the polar axis, in whichever sense gives the larger result, the least of the three principal strain coefficients is −1.4 pC/N."]}, "run_times": {"this_property": ["r²SCAN DFPT Γ-point phonons, permittivity and Born charges with their ground state (18 atoms, 48 k-points, further k-points of its own for the field's response): 91 s on 16 vCPUs (AMD EPYC).", "r²SCAN single point with Berry-phase polarisation, 5 runs (18 atoms, 48 k-points): 17 to 32 s each on 4 vCPUs (AMD EPYC), summing to 1.9 min.", "Together these used 32 vCPU-minutes."]}}